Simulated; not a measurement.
{"formula": "ZnInGaO4", "space_group": "R3m", "property": "vacancy", "of": {"defect": "Zn vacancy", "charge": 0}, "method": {"name": "r²SCAN supercell, relaxed in a fixed cell", "program": "dft", "known_error": "In 25 pure metals the vacancy's energy was 0.3 eV from the measured one on average and up to 1.1 eV off, and five vacancies other than O's in compounds with a gap were 0.2 to 1.1 eV too low; no alloy or metallic compound was checked, and of magnetic compounds only two oxides, whose O vacancies were 0.3 and 0.9 eV too high."}, "notes": ["It is in a supercell of 84 atoms that repeats every 10.0 Å.", "In the compound the chemical potential of Zn is at most its element's, and wherever it is lower, the vacancy costs less by as much.", "Only the neutral defect was calculated, though in a crystal with a gap a charged one may cost less.", "The remaining notes are on the crystal's structure and ground state.", "The gap of an oxide of Zn, Cd, In or tetravalent Sn in r²SCAN is often half the real one."], "caution": "Some of these results are doubtful; see the notes after them.", "values": {"formation_energy_with_its_atom_put_in_its_element_eV": 6.8, "the_same_with_no_atom_moved_eV": 7.2, "element_as": "hcp Zn (space group P6_3/mmc)", "change_of_net_moment_muB": 2.0}, "structure": {"cell": {"a": 3.311, "c": 25.764}, "sites": [["Zn", "3a", 0, 0, 0], ["In", "3a", 0, 0, 0.2157], ["Ga", "3a", 0, 0, 0.4316], ["O", "3a", 0, 0, 0.0977], ["O", "3a", 0, 0, 0.3553], ["O", "3a", 0, 0, 0.5074], ["O", "3a", 0, 0, 0.9235]], "relaxed_in": "r²SCAN", "starting_structure": "a calculated one from the Materials Project"}, "ground_state": {"method": "r²SCAN", "program": "dft", "energy_above_hull_meV_per_atom": 22, "magnetic_order": "none"}, "notes_on_the_results": {"notes": ["Relaxing moves the nearest atoms: 4 O by 0.05 to 0.19 Å outwards.", "The crystal's gap in r²SCAN is 1.77 eV, and the vacancy leaves 2.0 empty states about 0.1 eV above the valence band.", "Many real oxides, nitrides and halides trap a hole on one or two anions beside a cation's vacancy, and a functional without exact exchange tends to spread it. So such a vacancy's empty levels may lie much deeper in the gap, and nothing here shows that it is a shallow acceptor.", "A learned potential (PET-OMat) gave DFT its first guess, and found no other low minimum by pushing the atoms around this vacancy. Three further starting structures for DFT had a new bond between two of the vacancy's anions. Those gave no clearly lower form. Also relaxed: the same site from a starting structure with bonded anions, 0.71 eV higher (its largest move is O's 0.87 Å, its shortest new contact is O–O at 1.51 Å and its highest filled level lies about 0.6 eV above the valence band); the same site from a starting structure with bonded anions, 0.87 eV higher (its largest move is O's 0.95 Å, its shortest new contact is O–O at 1.50 Å and its highest filled level lies about 0.6 eV above the valence band); the same site from a starting structure with bonded anions, 1.10 eV higher (its largest move is O's 1.41 Å, its shortest new contact is O–O at 1.49 Å and its highest filled level lies about 0.3 eV above the valence band)."]}, "run_times": {"this_property": ["The learned potential PET-OMat, relaxations of a supercell with a vacancy (83 atoms, 1 defect position): 33 s on 16 vCPUs (AMD EPYC).", "r²SCAN relaxation in a fixed cell, 6 runs (8 k-points): from 31 s (84 atoms, 5 steps) to 1.8 min (83 atoms, spin-polarised, 6 steps) on 16 vCPUs (AMD EPYC), summing to 6.1 min.", "r²SCAN single point, 12 runs (83 atoms, spin-polarised): from 45 s (8 k-points) to 3.0 min (3×3×3 k-mesh) on 16 vCPUs (AMD EPYC), summing to 13 min.", "r²SCAN single point, 2 runs (7 atoms): 6 s (96 k-points) and 14 s (324 k-points) on 4 vCPUs (Intel Xeon).", "Together these used 5.2 vCPU-hours.", "Its runs, timed or not, include those on the perfect crystal, but not any shared ones behind its element's energy."]}}